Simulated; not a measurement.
{"formula": "La2CuAg3", "space_group": "Fmmm", "property": "orbital make-up of the electronic states", "method": {"name": "r²SCAN, with Löwdin's projections of the states", "program": "our DFT code", "known_error": "In our tests on 61 crystals, our DFT code and VASP agreed within 0.05 eV on a centre and 1 point on a share nine times in ten, but another choice of orbitals often changes a share by 10 to 60% of itself, and typically moves a centre by 0.1 eV, or by 0.3 for an early metal's d and 0.7 for a metal's p."}, "notes": ["Our DFT code projects the states on free atoms' orbitals, made orthogonal by Löwdin's method, and our own script averages over energy, so counts and shares are approximate.", "A shell's centre is the mean energy of the middle 80% of its filled states, over all its element's atoms, and its marks are the means around their 10% and 90% points. Its count includes its share of the bonds, so a formally empty shell has one too.", "Energies are from the Fermi level, and states are counted down to −12 eV, or −17 for La 5d. A shell may have gaps between its marks, so its centre is a mean and needn't be a level. Weight in a distant band can pull a mark far out, and the centre too.", "Densities of states are of both spins, and are converged to about 5%, except beside narrow peaks and in dips. Those at the Fermi level are averaged over about 0.1 eV, so beside a steep edge they take in its tail.", "The rest of the states lies in shells that aren't named, such as most elements' outer s, or in no orbital, as between the atoms. Most metals' empty p shells aren't projected on, so their neighbours' counts and shares take in part of that weight.", "The d shell of La is wide enough to take in part of the neighbours' states, so its weight in the filled states and at the Fermi level can be too high.", "The f shell of La is empty in the free atom, so its count is mixed in from other states, and its weight in the filled states and at the Fermi level depends much on the projection."], "values": {"filled_shells": {"La 5d": {"electrons_per_atom": 2.3, "centre_eV": -2.06, "lower_mark_eV": -5.4, "upper_mark_eV": -0.2}, "La 4f": {"electrons_per_atom": 0.1, "centre_eV": -1.84, "lower_mark_eV": -5.4, "upper_mark_eV": -0.1}, "Cu 3d": {"electrons_per_atom": 9.7, "centre_eV": -2.74, "lower_mark_eV": -3.5, "upper_mark_eV": -2.4}, "Ag 4d": {"electrons_per_atom": 9.8, "centre_eV": -5.21, "lower_mark_eV": -5.9, "upper_mark_eV": -4.3}}, "states_at_the_fermi_level_per_eV_per_atom": 0.66, "mean_states_per_eV_per_atom_in_ranges_from_the_fermi_level": {"−1.5 to 0 eV": 0.44, "−0.3 to 0 eV": 0.75, "0 to 0.3 eV": 0.71, "0 to 1.5 eV": 0.93}, "shares_at_the_fermi_level_percent": {"La 5d": 58, "La 4f": 7, "Ag 4d": 3, "Cu 3d": 2, "the rest": 31}, "states_at_the_fermi_level_per_eV_per_atom_of_its_element": {"La 5d": 1.15, "La 4f": 0.14, "Cu 3d": 0.064, "Ag 4d": 0.038}}, "structure": {"cell": {"a": 7.604, "b": 9.325, "c": 16.161}, "sites": [["La", "8f", 0.25, 0.25, 0.25], ["La", "8g", 0.25, 0, 0], ["Cu", "8i", 0, 0, 0.1666], ["Ag", "8i", 0, 0, 0.3287], ["Ag", "16m", 0, 0.243, 0.0854]], "relaxed_in": "r²SCAN", "starting_structure": "a calculated one from the Alexandria database"}, "ground_state": {"method": "r²SCAN", "program": "our DFT code", "energy_above_hull_meV_per_atom": 24, "magnetic_order": "none"}, "notes_on_the_results": {"notes": ["Within 1.5 eV of the Fermi level the density of states, per eV and atom and averaged over about 0.1 eV, is highest (1.49) at +0.95 eV. It stays above half of that from +0.23 to +1.23 eV. Within 1.5 eV of the Fermi level it is lowest (0.28) at −0.75 eV."]}, "run_times": {"this_property": ["Our DFT code, r²SCAN single point with density of states (12 atoms, 7×7×7 k-mesh, 12×12×12 k-mesh for the density of states): 67 s on 16 vCPUs (Intel Xeon)."]}}